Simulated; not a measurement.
{"material": "amorphous In₁₁Se₈₉", "nominal_atomic_percent": {"In": 11.0, "Se": 89.0}, "how_its_cells_were_made": "A learned potential (a NEP) cooled 6 melts of about 100 atoms (starting temperature 1200 K) at 0.7 K/ps, under 0.3 GPa, and another, PET-MAD, annealed them. VASP, in r²SCAN+rVV10 without spin, then relaxed each glass's atoms and volume at 0 K. The melts were cooled under a load, which was chosen to bring six trial glasses near their measured densities. So fast a quench leaves more disorder than a real glass has, and the composition may really crystallise or unmix.", "cell": "Number 6 of 6. One cell's values scatter about the glass's.", "atoms_in_the_cell": {"In": 10, "Se": 87}, "structure": {"method": "A learned potential's quench, last relaxed in r²SCAN+rVV10 by our DFT code.", "cubic_cell_side_angstrom": 14.273, "positions_angstrom": {"In": [[11.19, 13.59, 0.64], [12.41, 14.24, 4.46], [4.43, 13.4, 13.59], [13.0, 2.93, 12.54], [3.26, 2.69, 13.08], [3.58, 0.55, 10.25], [5.14, 2.68, 4.44], [0.97, 0.1, 1.13], [6.54, 1.47, 12.06], [0.48, 3.22, 3.07]], "Se": [[14.06, 3.5, 6.99], [7.46, 6.59, 12.84], [7.17, 10.54, 6.04], [0.96, 9.89, 6.0], [7.02, 8.86, 13.33], [13.1, 12.98, 6.71], [6.05, 11.84, 0.65], [7.53, 11.68, 4.05], [7.74, 2.86, 4.38], [5.1, 5.7, 8.88], [12.84, 1.32, 0.31], [2.12, 4.55, 4.6], [12.92, 8.77, 14.26], [5.23, 6.63, 5.71], [9.04, 10.4, 9.16], [2.81, 0.8, 6.42], [12.7, 3.84, 5.07], [9.69, 8.85, 10.83], [9.29, 14.02, 6.15], [11.74, 8.1, 9.95], [4.03, 5.42, 13.31], [11.61, 2.6, 10.32], [12.7, 6.33, 2.83], [2.7, 12.63, 8.38], [14.08, 0.4, 9.9], [1.84, 10.67, 9.63], [1.83, 10.84, 0.72], [8.14, 12.14, 13.9], [12.41, 0.35, 8.25], [5.21, 7.82, 7.85], [10.03, 9.44, 2.02], [11.27, 4.85, 13.09], [13.33, 9.36, 11.14], [5.1, 8.3, 4.13], [8.61, 6.41, 3.61], [8.02, 8.33, 2.36], [11.25, 12.82, 11.02], [2.19, 2.41, 1.21], [1.5, 1.98, 9.31], [10.79, 8.01, 5.9], [4.53, 2.32, 6.96], [1.79, 6.91, 9.3], [8.61, 0.13, 0.35], [8.8, 7.68, 7.03], [14.16, 7.01, 7.98], [2.92, 5.09, 8.23], [4.83, 10.39, 6.26], [9.77, 4.17, 7.52], [11.08, 12.62, 3.0], [7.73, 2.9, 7.51], [14.2, 7.78, 1.91], [4.81, 2.91, 10.76], [4.89, 11.86, 8.25], [9.04, 1.55, 12.71], [10.84, 7.96, 0.27], [9.04, 12.46, 10.31], [3.91, 13.47, 5.13], [4.08, 4.71, 3.28], [5.35, 1.5, 0.12], [6.15, 5.39, 0.1], [13.1, 4.93, 8.55], [0.51, 0.63, 3.71], [8.38, 0.73, 8.09], [11.6, 10.22, 6.58], [12.84, 4.3, 1.62], [2.83, 8.19, 3.3], [0.92, 6.15, 12.76], [5.76, 9.49, 11.46], [7.78, 3.17, 2.02], [3.61, 8.76, 12.06], [11.23, 11.71, 13.11], [1.59, 7.75, 5.22], [2.33, 10.67, 12.37], [4.6, 0.37, 3.21], [9.25, 6.06, 8.79], [14.22, 12.12, 0.13], [2.14, 6.24, 0.47], [13.18, 10.33, 4.87], [13.82, 11.32, 9.92], [9.41, 4.89, 2.04], [2.2, 0.14, 12.48], [5.69, 13.42, 11.09], [1.03, 3.95, 11.75], [3.11, 12.59, 1.74], [11.1, 2.11, 5.15], [7.49, 14.0, 4.61], [10.03, 4.07, 11.24]]}}, "density": {"method": "The volume that VASP's r²SCAN+rVV10 gave after the learned potential's quench.", "known_error": "It was about 4% under the measured density in 32 chalcogenide glasses and films.", "g_per_cm3": 4.58}, "thermal_conductivity": {"method": "Calculated by the harmonic theory of Allen and Feldman, in r²SCAN+rVV10 without spin, by our plane-wave PAW DFT code. That relaxed the cell's atoms again at its volume, to 0.003 eV/Å, and found its force constants by perturbation theory, at 300 eV and Γ. They were interpolated to 4×4×4 wavevectors. The long-ranged forces of the Born charges are left out in this cell, where the filled and empty levels at that k-point, which may be a defect's, lie within 0.5 eV, and the levels there are smeared by 0.05 eV. A mode's diffusivity sums its couplings to the others by the heat flux, and we gave that sum's delta function a Gaussian's standard deviation of 0.35 meV, which is four spacings of the lower half of the modes. The modes have Bose–Einstein statistics, and the structure is frozen at every temperature. Anharmonicity, the long free paths of sound waves, any electrons' heat and a film's interfaces are left out.", "known_error": "It usually reads low, and it failed its check on changes. For about 35 chalcogenide glasses and films at room temperature, it gave a median of about 0.75 of the measured value, and 0.6 to 1.15 for eight in ten. Most bulk selenides read about 0.7, as did Ge₂Sb₂Te₅, the best-measured film, while one laboratory's films and two Te-rich glasses mostly read high. It followed the changes among bulk Ge–Ga–Se glasses, but among like tellurides it did worse than assuming none. Other temperatures are unchecked, and many such glasses soften or crystallise below 600 K.", "at_300_k_w_per_m_k": 0.138, "along_x_y_and_z_at_300_k_w_per_m_k": [0.151, 0.143, 0.121], "by_temperature_w_per_m_k": {"100 K": 0.129, "150 K": 0.134, "200 K": 0.137, "250 K": 0.138, "300 K": 0.138, "400 K": 0.139, "500 K": 0.139, "600 K": 0.14}}, "run_times": ["r²SCAN+rVV10 relaxation, perturbation theory and Allen–Feldman sums in our DFT code (97 atoms): 1,123 s on 16 vCPUs (AMD EPYC)."]}